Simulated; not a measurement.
{"formula": "Rb2FeSnCl6", "space_group": "Immm", "property": "band gap", "method": {"name": "HSE06, without phonons or spin–orbit coupling, but for the values that name the coupling", "program": "dft", "known_error": "In our tests on 44 magnetic insulators of 3d metals, HSE06 missed the measured gap, mostly an edge of absorption, by 0.7 eV on average, and was usually too wide."}, "notes": ["Whether the gap is direct is judged in the zone of the magnetic cell, which is twice as large as the crystal's primitive cell and folds its bands.", "Excitations within a partly filled d shell can absorb light far below this gap.", "That is with the moments along c, and is only an estimate, since a magnet's band edges may be other states in the two methods.", "The remaining notes are on the crystal's structure and ground state.", "r²SCAN+U+rVV10 can choose the wrong magnetic order, or give one to a crystal that really has none.", "With a U, an order of the d orbitals can distort a crystal far more than it really does."], "structure": {"cell": {"a": 7.336, "b": 7.4, "c": 10.467}, "sites": [["Rb", "4i", 0, 0, 0.2486], ["Fe", "2b", 0, 0.5, 0.5], ["Sn", "2d", 0.5, 0, 0.5], ["Cl", "4j", 0.5, 0, 0.2373], ["Cl", "8n", 0.2645, 0.2359, 0]], "relaxed_in": "r²SCAN+U+rVV10 (U = 2.5 eV on Fe)", "starting_structure": "a calculated one from the Alexandria database"}, "values": {"band_gap_eV": 3.1, "gap_type": "indirect", "least_direct_gap_eV": 3.27, "band_gap_with_spin_orbit_eV": 3.08, "sizes_of_the_largest_moments_within_atomic_spheres_μB": {"Fe": 3.58}}, "ground_state": {"method": "r²SCAN+U+rVV10", "program": "dft", "energy_above_hull_meV_per_atom": 43, "band_gap_eV": 2.42, "band_gap_with_spin_orbit_eV": 2.4, "magnetic_order": "antiferromagnetic"}, "notes_on_the_results": {"notes": ["The gap with spin–orbit coupling is HSE06's, less the 0.02 eV that the coupling takes from the gap in r²SCAN+U+rVV10 on this structure.", "The remaining notes are on the crystal's structure and ground state.", "The crystal's structure is within 0.1 Å of space group Fm-3m.", "The crystal's relaxation began in space group Fm-3m with 10 atoms in the primitive cell, and didn't keep that symmetry."]}, "run_times": {"this_property": ["HSE06 single point with band energies (20 atoms, 15 k-points, bands at 6 k-points, spin-polarised): 62 s on 16 vCPUs (Intel Xeon)."]}}